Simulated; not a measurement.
{"formula": "Zr5Ga2C3", "space_group": "R-3m", "property": "surface energy and work function", "of": {"face": "(0 1 -1 2)", "termination": "Ga, with Zr at 0.70 Å, Zr at 1.22 Å, C at 1.52 Å and ZrC at 2.32 Å beneath it as cut"}, "method": {"name": "r²SCAN on a slab", "program": "dft", "known_error": "In our r²SCAN tests, work functions were 0.2 eV too low on average and up to 0.7 (37 faces of 16 crystals), and five elements' mean surface energies within 21% of measurement; compounds' are untested."}, "notes": ["The surface stress is rough: in our test on one face of a metal, it went from 0.8 to 1.9 N/m with the mesh and the thickness.", "The cut isn't flat, but goes round some atoms.", "The cut breaks 28.3 Zr–Zr (3.18 to 3.34 Å), 10.6 Zr–C (2.26 to 2.39 Å), 7.1 Ga–Ga (3.34 Å) and 7.1 Zr–Ga (2.97 to 2.99 Å) bonds per nm², for the two new faces together.", "The slab is bare and stoichiometric. A learned potential (PET-OMat) chose its cut and starting positions, from which r²SCAN relaxed it. A reconstruction may have been missed, and no other thickness was tried."], "values": {"surface_energy_J_per_m2": 1.8, "work_function_eV": 3.36, "tensile_surface_stress_averaged_over_directions_N_per_m": 1.3, "outer_atoms_move_out_from_slab_middle_A": {"Ga": -0.8}}, "structure": {"cell": {"a": 3.34, "c": 50.445}, "sites": [["Zr", "3a", 0, 0, 0], ["Zr", "6c", 0, 0, 0.1918], ["Zr", "6c", 0, 0, 0.2819], ["Ga", "6c", 0, 0, 0.0967], ["C", "3b", 0, 0, 0.5], ["C", "6c", 0, 0, 0.3614]], "relaxed_in": "r²SCAN", "starting_structure": "a calculated one, made by putting other elements into a structure from the Materials Project or the Crystallography Open Database and relaxing it with the learned potential PET-OMat", "slab": {"atoms": 40, "thickness_A": 11.5, "surface_cell": {"a": 3.34, "b": 16.93, "gamma": 90.0}}}, "ground_state": {"method": "r²SCAN", "program": "dft", "energy_above_hull_meV_per_atom": 16, "magnetic_order": "none"}, "run_times": {"this_property": ["The learned potential PET-OMat, first guess at the structure, which DFT may not use (10 atoms): 7 s on 4 vCPUs (Intel Xeon).", "The learned potential PET-OMat, screening and relaxations of candidate slabs, 3 runs (at most 112 atoms): from 1.9 min (1 face) to 9.5 min (14 faces) on 16 vCPUs (AMD EPYC), summing to 14 min.", "r²SCAN relaxation in a fixed cell, 3 runs (cell with vacuum): from 13 s (10 atoms, 121 k-points, 4 steps) to 2.6 min (40 atoms, 33 k-points, 5 steps) on 16 vCPUs, summing to 3.2 min.", "r²SCAN relaxation in a fixed cell (40 atoms, 33 k-points, cell with vacuum, 6 steps): 7 s on one H100 GPU.", "r²SCAN single point, 6 runs: from 20 s (10 atoms, 289 k-points, cell with vacuum) to 5.8 min (40 atoms, 68 k-points, cell with vacuum) on 4 vCPUs, summing to 12 min.", "r²SCAN single point (40 atoms, 68 k-points, cell with vacuum): 4 s on one H100 GPU.", "Together these used 5.4 vCPU-hours and 11 s of an H100.", "These runs were for 4 cuts of its faces together."]}}